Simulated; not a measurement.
{"formula": "GaP", "space_group": "P6_3mc", "property": "point defect", "of": {"defect": "O on P's site"}, "method": {"name": "HSE06 supercell at one k-point, with the atoms held where r²SCAN left them after a search in PBEsol, and corrected for its size", "program": "VASP 6.6.1, with our DFT code for the band gap and the permittivities, and pydefect 0.10.1 for the correction", "known_error": "Twenty donors' levels were 0.13 eV from measured ones on average, but the eight deeper than 0.1 eV were 0.3 off and the worst 1.2."}, "notes": ["Charges from +1 to −3 were calculated, in a supercell of 48 atoms whose images lie 10.0 Å apart. There, at one mean-value k-point, away from Γ, VASP relaxed 17 defect structures with PBEsol, and then, with r²SCAN, the best at each charge that the defect held. A relaxation stops, often at its first step in the second functional, once it is predicted to gain under 4 meV more in the first or 8 meV in the second, and that gain is counted. One that runs out of steps may have up to 50 meV left. The size correction (after Kumagai and Oba) uses a static permittivity of 10.9 to 11.6 by axis.", "Only the nearest neighbours are listed, so longer bonds may be left out.", "The remaining notes are on the crystal's structure and ground state.", "The gap in r²SCAN is typically 20 to 30% too narrow, by our tests."], "caution": "Some of these results are doubtful; see the notes after them.", "values": {"host_band_gap_eV": 2.17, "stable_charges": [1, 0, -1], "transition_levels": [{"charges": "+1/0", "above_valence_band_eV": 1.25, "below_conduction_band_eV": 0.92}, {"charges": "0/-1", "above_valence_band_eV": 1.34, "below_conduction_band_eV": 0.83}]}, "measured": ["Measured on GaP (F-43m): defect level above the valence band 1.4515 eV (for O, donor level, counted from valence band top, photoneutralization threshold).", "Measured on GaP (F-43m): defect level above the valence band 1.452 eV (for O, deep donor, 0/+ transition, O on P site).", "Measured on GaP (F-43m): defect level below the conduction band 0.897 eV (for O, deep donor).", "Measured on GaP (F-43m): defect level below the conduction band 0.893 eV (for O, deep donor, P site).", "Measured on GaP (zincblende, F-43m): defect level below the conduction band 0.896 eV (for O, donor)."], "structure": {"cell": {"a": 3.844, "c": 6.334}, "sites": [["Ga", "2b", "1/3", "2/3", 0], ["P", "2b", "1/3", "2/3", 0.3739]], "relaxed_in": "r²SCAN", "starting_structure": "a calculated one from the Open Quantum Materials Database"}, "ground_state": {"method": "r²SCAN", "program": "our DFT code", "energy_above_hull_meV_per_atom": 10, "magnetic_order": "none"}, "notes_on_the_results": {"notes": ["VASP then ran HSE06 on five of the defect's structures and on the perfect cell, with the atoms held. Those are the states that were stable in r²SCAN or might become so, and the hybrid hasn't tested any other charge. The valence-band top is the perfect cell's highest level, moved by r²SCAN's step from its k-point to the true top, and the gap of 2.2 eV is HSE06's by our DFT code.", "As the Fermi level rises through the gap, the defect's charge goes from +1 to 0, then −1. (+1/0) lies 1.25 eV above the valence-band top and 0.92 eV below the conduction-band bottom. (0/−1) lies 1.34 eV above the valence-band top and 0.83 eV below the conduction-band bottom.", "Counting from the valence-band top, the study from r²SCAN's energies, in the same gap, has (+1/0) at 1.16 eV; (0/−1) at 1.28 eV.", "At a charge of +1, it has 4 Ga at 2.15 to 2.20 Å, where P had 4 Ga at 2.36 Å. At a charge of 0, with one unpaired electron and 50% of the atoms' spin on four Ga, it has 4 Ga at 2.12 to 2.15 Å, where P had 4 Ga at 2.36 Å. At a charge of −1, it has 3 Ga at 1.94 to 2.06 Å, where P had 4 Ga at 2.36 Å (of which 1 Ga is now 2.94 Å away), and lies 0.9 Å off the site.", "The charge 0 is stable by only 0.05 eV, which is within this method's error, so it may not be stable at all.", "The remaining notes are on the crystal's structure and ground state.", "The crystal lies 10 meV per atom above another structure of this formula, a measured one (COD 9008846) in space group F-43m."]}, "run_times": {"this_property": ["Our DFT code, r²SCAN single point (4 atoms, 144 k-points): 5 s on 4 vCPUs (Intel Xeon Platinum 8375C).", "Our DFT code, HSE06 single point with band energies (4 atoms, 144 k-points, bands at 2 k-points): 13 s on 16 vCPUs (AMD EPYC).", "Our DFT code, r²SCAN single point with band energies (4 atoms, 320 k-points, bands at 4 k-points): 5 s on 4 vCPUs (AMD EPYC).", "Our DFT code, r²SCAN DFPT Γ-point phonons, permittivity and Born charges with their ground state (4 atoms, 245 k-points, 600-point k-mesh for the density and further k-points of its own for the field's response): 34 s on 4 vCPUs (AMD EPYC).", "pydefect, finite-size charge corrections, 22 runs: 2 to 3 s each on 4 vCPUs (AMD EPYC), summing to 53 s.", "Its runs, timed or not, include those on the perfect crystal, and the semilocal search for the defect's structures."]}}